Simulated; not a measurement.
{"formula": "LaPt5Sn2", "space_group": "Immm", "property": "optical response and colour of a metal", "method": {"name": "r²SCAN", "program": "dft", "known_error": "In our tests on 21 metals, its reflectance near 633 nm missed the measured one by 4 percentage points in the median, but by 19 to 28 in copper, TiN and AuAl₂, and in an earlier test by 38 in VN."}, "notes": ["The spectrum is that of independent particles, without local fields or spin–orbit coupling. The free electrons' damping isn't calculated, but taken as 0.1 eV. The transitions between bands are smeared by 0.1 eV, and their lifetimes, which would smooth peaks and dips, are left out.", "A reflectance is a flat surface's at normal incidence, and the colour is that of its mirror reflection in daylight. They and ε are means over polarisations. The film is free-standing and has that mean ε, and the sunlight is AM1.5G. The sphere is far smaller than the wavelength, and a value for a range is a mean over photon energy.", "r²SCAN misplaces the f levels of La, so the transitions from or to them are unreliable.", "The lowest plasmon is taken as the first energy at which ε₁ rises through zero with an ε₂ under 2, or under 5 if that zero is sharp. The strongest peak of energy loss can lie far higher. Over 8 eV ε₁ often grazes zero, so the plasmon can be many eV wide, and another zero could have counted. Its energy hasn't been tested against measurement."], "values": {"unscreened_plasma_energy_of_free_electrons_eV": 3.62, "least_unscreened_plasma_energy_over_polarisations_eV": 3.56, "polarisation_of_plasmon_and_onset": "none, as they are those of the mean ε", "lowest_plasmon_eV": 12.63, "interband_onset_eV": null, "reflectance_percent": {"450 nm": 50, "550 nm": 58, "633 nm": 58, "650 nm": 59}, "permittivity_at_633_nm": {"ε1": -4.5, "ε2": 20}, "interband_ε2": {"0.5 eV": 82, "0.75 eV": 54, "1 eV": 39, "1.25 eV": 27, "1.5 eV": 25, "2 eV": 20, "3 eV": 9.5, "5 eV": 7.2}, "plasmonic_quality_−ε1/ε2_at_633_nm": 0.22, "colour_CIELAB": {"L*": 80, "a*": -2, "b*": 7, "C*": 7}, "sunlight_absorbed_by_an_opaque_piece_percent": 40, "daylight_through_a_10_nm_film_percent": 25, "width_of_hyperbolic_range_eV": 0.0, "absorption_of_a_small_sphere_in_water_um2_per_um3": {"400 to 700 nm": 19, "700 to 1350 nm": 5.1}, "mean_interband_ε2_from_800_to_2500_nm": 42}, "structure": {"cell": {"a": 4.07, "b": 7.138, "c": 10.995}, "sites": [["La", "2a", 0, 0, 0], ["Pt", "2d", 0.5, 0, 0.5], ["Pt", "8l", 0, 0.1984, 0.374], ["Sn", "4j", 0.5, 0, 0.2572]], "relaxed_in": "r²SCAN", "starting_structure": "a guess, made by putting other elements into a known structure and scaling its cell"}, "ground_state": {"method": "r²SCAN", "program": "dft", "energy_above_hull_meV_per_atom": 149, "magnetic_order": "none"}, "notes_on_the_results": {"notes": ["The free electrons' plasma energy is 3.62 eV (3.6 along a, 3.7 along b and 3.6 along c). The mean ε₁ first rises through zero at 3.16 eV, but with an ε₂ of 9.8 that is too damped to count as a plasmon. The lowest zero that is sharp, or has little loss, is the plasmon at 12.63 eV.", "The mean ε₂ of the transitions between bands is already over 1 at 0.3 eV, the lowest energy that is looked at, so no onset is given. A clear window, in which it stays under 1 just above the plasmon, is looked for only where the plasmon lies under 5 eV.", "At 633 nm, depending on the polarisation, it reflects 55% along a, 56% along b and 64% along c, a contrast of 8 points by the unrounded values.", "The absorption of a small sphere of it in water has no strong, clear peak between 0.5 and 5 eV, but rises to 58 μm² per μm³ by 5 eV. The sphere's plasmon needs ε₁ near −3.5 and a small ε₂.", "From 3.54 eV to 5.71 eV, ε₁ is negative for one polarisation and positive for another, and that is the widest of several such stretches. But to count as hyperbolic it has to be larger in size than ε₂ in both, and no such range is 0.05 eV wide. Within that stretch it comes nearest at 4.76 eV, where ε is 0.31 + 6.9i along a, 1.9 + 7.4i along b and −1.6 + 6.3i along c."]}, "run_times": {"this_property": ["r²SCAN single point with independent-particle optics (8 atoms, 384 k-points, 96-point k-mesh for the optics, 151 bands, k·p interpolation between the k-points): 93 s on 4 vCPUs (AMD EPYC)."]}}